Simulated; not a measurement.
{"formula": "Ca3GaAs3", "space_group": "Cmce", "property": "refractive index and optical absorption", "method": {"name": "r²SCAN+rVV10 by independent particles, moved to HSE06's gap, without excitons, local fields, phonons or spin–orbit coupling", "program": "dft", "known_error": "In our tests on 54 crystals with direct gaps over 1.2 eV, it missed the refractive index measured below the gap by 3% on average, while Abbe numbers were about a quarter too high, and absorption near the edge was often only half the measured."}, "notes": ["The onsets share the error of HSE06's gap. In our tests on 150 semiconductors to which it gave 1 to 4 eV, HSE06 missed the measured gap by 0.3 eV on average, and was up to about 1 eV too narrow in ionic ones."], "caution": "Some of these results are doubtful; see the notes after them.", "structure": {"cell": {"a": 18.429, "b": 6.248, "c": 12.086}, "sites": [["Ca", "8f", 0, 0.1844, 0.146], ["Ca", "16g", 0.1776, 0.1944, 0.8699], ["Ga", "8d", 0.4116, 0, 0], ["As", "8f", 0, 0.2153, 0.3899], ["As", "16g", 0.1616, 0.2212, 0.6245]], "relaxed_in": "r²SCAN+rVV10", "starting_structure": "a calculated one from the Alexandria database"}, "values": {"refractive_index_at_long_wavelengths": 3.0, "electronic_permittivity": 8.99, "refractive_index_at_589_nm": 3.69, "refractive_index_at_589_nm_by_polarisation": {"along a": 3.83, "along b": 3.55, "along c": 3.69}, "birefringence_at_long_wavelengths": 0.088, "birefringence_at_589_nm": 0.286, "abbe_number": null, "onset_of_direct_absorption_at_1_per_μm_eV": 1.68, "onset_above_band_gap_eV": 0.64, "onset_of_direct_absorption_at_10_per_μm_eV": 2.26, "direct_absorption_at_589_nm_per_μm": 4.1, "efficiency_of_an_ideal_solar_cell_0.5_μm_thick_by_direct_absorption_percent": 18.2}, "ground_state": {"method": "r²SCAN+rVV10", "program": "dft", "energy_above_hull_meV_per_atom": 19, "magnetic_order": "none"}, "notes_on_the_results": {"notes": ["Every transition is moved up by 0.33 eV, which makes the least direct gap 1.03 eV, as in HSE06. That is also its band gap.", "The transition across r²SCAN+rVV10's least direct gap, at Γ, is forbidden or nearly so: its Kane energy 2|p|²/m is under 0.01 eV. The first transition at that point whose mean Kane energy is 1 eV or more lies 1.17 eV higher.", "Direct absorption that is under 1 per μm, but can still matter in a thick piece, begins at the least direct gap of 1.03 eV.", "Some polarisation reaches 1 per μm at 1.59 eV, and at 1.89 eV all of them do, a spread of 0.30 eV. By axis, it is first reached at 1.89 eV along a, 1.63 eV along b and 1.59 eV along c.", "Up to 8 eV, the mean ε₂, smoothed by 0.1 eV, has a peak of 12 at 4.1 eV.", "Light of 589 nm lies above the direct gap, so the index there is the real part of a complex one, which we haven't tested and which can change fast with the wavelength. The mean index rises by 0.3588 from 656 to 486 nm, for an Abbe number of 7.5, which doesn't count, since the crystal absorbs at or near those wavelengths.", "Sunlight (AM1.5G) offers 46.5 mA/cm² above the band gap of 1.03 eV, of which a film 500 nm thick on a mirror, with no reflection at its front, absorbs 27.3. With only the radiative loss of a perfect absorber with that gap, a film's efficiency would be 18.2%.", "Spin–orbit coupling, which is left out, narrows the band gap by 0.07 eV, and may move the onsets by as much.", "The remaining notes are on the crystal's structure and ground state.", "The crystal lies 19 meV per atom above another structure of this formula, one from the Materials Project in space group Pnma.", "At its size, the gap in r²SCAN+rVV10 is typically 20 to 40% too narrow, by our tests, and can be under half the real one."]}, "run_times": {"this_property": ["HSE06 single point with band energies (28 atoms, 12 k-points, bands at 1 k-point): 47 s on 32 vCPUs (Intel Xeon).", "r²SCAN+rVV10 single point with independent-particle optics (28 atoms, 48 k-points, 363 bands, k·p interpolation between the k-points): 2.0 min on 16 vCPUs (Intel Xeon).", "r²SCAN+rVV10 single point with independent-particle optics (28 atoms, 48 k-points, 1 k-point for the optics, 102 empty bands): 58 s on 16 vCPUs (Intel Xeon).", "Together these used 73 vCPU-minutes."]}}